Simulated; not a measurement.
{"formula": "Ca4LaO(BO3)3", "space_group": "Cm", "property": "point defect", "of": {"defect": "interstitial O"}, "method": {"name": "HSE06 supercell at one k-point, with the atoms held where r²SCAN left them after a search in PBEsol, and corrected for its size", "program": "VASP 6.6.1, with our DFT code for the band gap and the permittivities, and pydefect 0.10.1 for the correction"}, "notes": ["Charges from +2 to −2 were calculated, in a supercell of 72 atoms whose images lie 9.8 Å apart. There, at one mean-value k-point, away from Γ, VASP relaxed 17 defect structures with PBEsol, and then, with r²SCAN, the best at each charge that the defect held. A relaxation stops, often at its first step in the second functional, once it is predicted to gain under 4 meV more in the first or 8 meV in the second, and that gain is counted. One that runs out of steps may have up to 50 meV left. The size correction (after Kumagai and Oba) uses a static permittivity of 8.8 to 14.7 by axis.", "Each charge's spin was chosen at a k-point that splits degenerate levels, and in PBEsol unless another came close there, so a higher one may be the true one. Only its likeliest places were calculated, so a lower one may have been missed. Only the nearest neighbours are listed, so longer bonds may be left out.", "The remaining notes are on the crystal's structure and ground state.", "The gap in r²SCAN is typically 20 to 30% too narrow, by our tests."], "caution": "Some of these results are doubtful; see the notes after them.", "structure": {"cell": {"a": 8.147, "b": 16.047, "c": 3.628, "beta": 101.4}, "sites": [["Ca", "4b", 0, 0.1144, 0], ["Ca", "4b", 0.1287, 0.3186, 0.3381], ["La", "2a", 0.3532, 0, 0.6652], ["B", "2a", 0.7412, 0, 0.3764], ["B", "4b", 0.3128, 0.1958, 0.7578], ["O", "2a", 0.1734, 0, 0.0818], ["O", "2a", 0.5683, 0, 0.279], ["O", "4b", 0.1601, 0.1687, 0.5588], ["O", "4b", 0.322, 0.2707, 0.9453], ["O", "4b", 0.326, 0.4252, 0.4247], ["O", "4b", 0.4554, 0.1485, 0.7631]], "relaxed_in": "r²SCAN", "starting_structure": "a measured one from the Crystallography Open Database"}, "values": {"host_band_gap_eV": 6.06, "stable_charges": [1, 0, -2], "transition_levels": [{"charges": "+1/0", "above_valence_band_eV": 0.31, "below_conduction_band_eV": 5.75}, {"charges": "0/-2", "above_valence_band_eV": 2.47, "below_conduction_band_eV": 3.59}]}, "ground_state": {"method": "r²SCAN", "program": "our DFT code", "energy_above_hull_meV_per_atom": 1, "magnetic_order": "none"}, "notes_on_the_results": {"notes": ["VASP then ran HSE06 on four of the defect's structures and on the perfect cell, with the atoms held. Those are the states that were stable in r²SCAN or might become so, and the hybrid hasn't tested any other charge. The valence-band top is the perfect cell's highest level, moved by r²SCAN's step from its k-point to the true top, and the gap of 6.1 eV is HSE06's by our DFT code.", "As the Fermi level rises through the gap, the defect's charge goes from +1 to 0, then −2. (+1/0) lies 0.31 eV above the valence-band top and 5.75 eV below the conduction-band bottom. (0/−2) lies 2.47 eV above the valence-band top and 3.59 eV below the conduction-band bottom. It takes more than one electron at once (negative U), and there the charge −1 lies 0.73 eV higher.", "Counting from the valence-band top, the study from r²SCAN's energies, in the same gap, has (+1/0) at 0.64 eV; (0/−2) at 2.36 eV.", "At a charge of −2, it has 2 B at 1.54 Å. At a charge of 0, it has 1 O at 1.47 Å. At a charge of +1, with one unpaired electron and 60% of the atoms' spin on two O, it has 1 O at 1.40 Å.", "At a charge of +1, HSE06 leaves a force of 1.5 eV/Å, net of any in the perfect cell, on an atom, so that state might gain up to some tenths of an eV by relaxing.", "Much of the conduction-band bottom lies on La, whose 4f levels r²SCAN misplaces, so the defect's levels are less sure than usual.", "In the study in r²SCAN, the last hole at a charge of +1 is bound hardly more deeply, if at all, than one that traps itself in the perfect crystal, which gains 0.88 eV with its self-interaction avoided. So it may belong or pass to the host, and that charge may not be stable. HSE06 often makes so wide a gap too narrow, by a few tenths of an eV or, in the widest, by over 2 eV, so levels may lie further from one edge or both than is given, and one just inside the true gap may be missed."], "on_the_method": {"known_error": "This sort of defect wasn't checked systematically, but donors' levels deeper than 0.1 eV were 0.3 eV from measured ones on average, and anion vacancies' 0.5 eV."}}, "run_times": {"this_property": ["Our DFT code, r²SCAN single point (18 atoms, 48 k-points): 15 s on 4 vCPUs (AMD EPYC).", "Our DFT code, HSE06 single point (18 atoms, 24 k-points): 41 s on 16 vCPUs (AMD EPYC).", "Our DFT code, r²SCAN single point with band energies (18 atoms, 81 k-points, bands at 4 k-points): 18 s on 4 vCPUs (AMD EPYC).", "Our DFT code, r²SCAN DFPT Γ-point phonons, permittivity and Born charges with their ground state (18 atoms, 48 k-points, further k-points of its own for the field's response): 48 s on 16 vCPUs (AMD EPYC).", "pydefect, finite-size charge corrections, 19 runs: 2 to 4 s each on 4 vCPUs, summing to 48 s.", "Its runs, timed or not, include those on the perfect crystal, and the semilocal search for the defect's structures."]}}